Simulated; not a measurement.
{"formula": "Cs2ThI4Br2", "space_group": "C2/m", "property": "electric field gradients and quadrupole couplings", "method": {"name": "r²SCAN+rVV10", "program": "dft", "known_error": "In our tests on 74 crystals, 83 quadrupole couplings of various elements lay typically 10% from the measured ones, and within 25% four times in five, though small ones can be far off."}, "notes": ["The gradients are for atoms at rest. Vzz is the tensor's principal value of largest size. A coupling is the size of eQVzz/h, for the isotope's tabulated quadrupole moment Q (Stone, IAEA, INDC(NDS)-0833, 2021).", "Spin–orbit coupling is left out, which can move the gradients at and beside Th and I. In our tests it moved some heavy elements' by next to nothing, and Bi's in Bi₂Se₃ by over half.", "We haven't compared a gradient at Th with measurement, so the known error doesn't cover it.", "The remaining notes are on the crystal's structure and ground state.", "The gap of a halide in r²SCAN+rVV10 is typically 25 to 35% too narrow, by our tests.", "With spin–orbit coupling a gap in r²SCAN+rVV10 is usually too narrow, so it needn't be nearer the real one than the gap without."], "caution": "Some of these results are doubtful; see the notes after them.", "structure": {"cell": {"a": 13.854, "b": 8.465, "c": 6.773, "beta": 95.39}, "sites": [["Cs", "4i", 0.3404, 0, 0.7243], ["Th", "2a", 0, 0, 0], ["I", "8j", 0.1001, 0.2592, 0.774], ["Br", "4i", 0.1584, 0, 0.2887]], "relaxed_in": "r²SCAN+rVV10", "starting_structure": "a calculated one from the Alexandria database"}, "values": {"sites": {"Cs": {"Vzz_1e21_V_per_m2": -1.7, "asymmetry": 0.26, "isotope": "133Cs", "quadrupole_coupling_size_MHz": 0.141, "highest_NQR_line_MHz": 0.03}, "Th": {"Vzz_1e21_V_per_m2": -17.2, "asymmetry": 0.03, "isotope": "229Th", "quadrupole_coupling_size_MHz": 1297, "highest_NQR_line_MHz": 389}, "I": {"Vzz_1e21_V_per_m2": 10.8, "asymmetry": 0.58, "isotope": "127I", "quadrupole_coupling_size_MHz": 180, "highest_NQR_line_MHz": 51.0}, "Br": {"Vzz_1e21_V_per_m2": 5.8, "asymmetry": 0.86, "Vzz_axis": "towards a neighbouring Th", "isotope": "79Br", "quadrupole_coupling_size_MHz": 43.3, "highest_NQR_line_MHz": 24.2}}}, "ground_state": {"method": "r²SCAN+rVV10", "program": "dft", "energy_above_hull_meV_per_atom": 5, "magnetic_order": "none"}, "notes_on_the_results": {"notes": ["By Löwdin's projections, Br's p orbital along the axis of Vzz holds 1.70 electrons, and the two across it 1.82 each on average. These counts move charge from anions to cations, so they compare only between sites with like neighbours, and to about 0.03 electron. In our tests an imbalance of under 0.2 electron followed the gradient poorly.", "Where the asymmetry is near 1, Vzz's sign and axis say little."]}, "run_times": {"this_property": ["r²SCAN+rVV10 single point with electric field gradients (9 atoms, 105 k-points): 33 s on 4 vCPUs (Intel Xeon).", "r²SCAN+rVV10 single point (9 atoms, 105 k-points): 46 s on 4 vCPUs (Intel Xeon).", "Together these used 5.3 vCPU-minutes."]}}